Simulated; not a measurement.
{"formula": "CaIr2As2", "space_group": "P3_221", "property": "refractive index and optical absorption", "method": {"name": "r²SCAN by independent particles, moved to HSE06's gap, without excitons, local fields, phonons or spin–orbit coupling", "program": "dft", "known_error": "In our tests on 54 crystals with direct gaps over 1.2 eV, it missed the refractive index measured below the gap by 3% on average, while Abbe numbers were about a quarter too high, and absorption near the edge was often only half the measured."}, "notes": ["If p, d or f levels of Ir form a band edge, spin–orbit coupling mixes them, which can brighten a weak or forbidden transition, though not one that parity forbids.", "The onsets share the error of HSE06's gap. In our tests on nine compounds of Pd, Pt or Ir without moments, none an oxide, fluoride or chloride, HSE06 missed the measured gap by 0.3 eV on average, either way.", "Coordinates of k are in the reciprocal axes of the conventional cell."], "caution": "Some of these results are doubtful; see the notes after them.", "values": {"refractive_index_at_long_wavelengths": 5.4, "electronic_permittivity": 29.1, "refractive_index_at_589_nm": 3.83, "refractive_index_at_589_nm_by_polarisation": {"across c": 4.16, "along c": 3.17}, "birefringence_at_long_wavelengths": 0.546, "birefringence_at_589_nm": 0.991, "abbe_number": null, "onset_of_direct_absorption_at_1_per_μm_eV": 0.69, "onset_above_band_gap_eV": 0.02, "onset_of_direct_absorption_at_10_per_μm_eV": 0.79, "direct_absorption_at_589_nm_per_μm": 52, "efficiency_of_an_ideal_solar_cell_0.5_μm_thick_by_direct_absorption_percent": 21.9}, "structure": {"cell": {"a": 6.856, "c": 7.332}, "sites": [["Ca", "3a", 0.3951, 0, "2/3"], ["Ir", "3a", 0.8683, 0, "2/3"], ["Ir", "3b", 0.4773, 0, "1/6"], ["As", "6c", 0.1088, 0.7682, 0.0447]], "relaxed_in": "r²SCAN", "starting_structure": "a guess, made by putting other elements into another crystal's structure, and relaxing or resizing it with learned potentials"}, "ground_state": {"method": "r²SCAN", "program": "dft", "energy_above_hull_meV_per_atom": 58, "magnetic_order": "none"}, "notes_on_the_results": {"notes": ["Every transition is moved up by 0.25 eV, which makes the least direct gap 0.69 eV, as in HSE06. The band gap in HSE06 is 0.67 eV, and without phonons nothing is absorbed between the two.", "The transition across r²SCAN's least direct gap, at a point near k = (0.22, 0, 0.11), is weak: its Kane energy 2|p|²/m is 0.38 eV, as a mean over polarisations (0.30 across c and 0.55 along c). The first transition at that point whose mean Kane energy is 1 eV or more lies 1.86 eV higher. But absorption is strong just above that gap, so the transition across the least direct gap doesn't describe the edge.", "Up to 8 eV, the mean ε₂, smoothed by 0.1 eV, has a peak of 30 at 1.3 eV.", "Light of 589 nm lies above the direct gap, so the index there is the real part of a complex one, which we haven't tested and which can change fast with the wavelength. The mean index doesn't rise from 656 nm to 486, where it is 4.19 and 3.35, so it has no Abbe number.", "Sunlight (AM1.5G) offers 61.1 mA/cm² above the band gap of 0.67 eV, of which a film 500 nm thick on a mirror, with no reflection at its front, absorbs 60.7. With only the radiative loss of a perfect absorber with that gap, a film's efficiency would be 21.9%.", "Spin–orbit coupling, which is left out, narrows the least direct gap by 0.15 eV, and may move the onsets by as much.", "The remaining notes are on the crystal's structure and ground state.", "Learned potentials relaxed some other structures of this formula and put them higher, and DFT didn't calculate them, so one may still be lower.", "In r²SCAN, a gap as narrow as this crystal's is often half the real one, or less."]}, "run_times": {"this_property": ["HSE06 single point with band energies (15 atoms, 4×4×4 k-mesh, bands at 6 k-points): 2.6 min on 16 vCPUs (Intel Xeon).", "r²SCAN single point with independent-particle optics (15 atoms, 5×5×5 k-mesh, 214 bands, k·p interpolation between the k-points): 4.5 min on 4 vCPUs (Intel Xeon).", "r²SCAN single point with independent-particle optics (15 atoms, 5×5×5 k-mesh, 1 k-point for the optics, 64 empty bands): 1.8 min on 4 vCPUs (Intel Xeon).", "Together these used 68 vCPU-minutes."]}}